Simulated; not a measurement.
{"formula": "CsRbSiOSeS", "space_group": "C2/m", "property": "relaxed structure and formation energy", "method": {"name": "r²SCAN+rVV10", "program": "dft"}, "notes": ["A learned potential took the relaxation's first steps, and DFT finished it. No distortion of lower symmetry was looked for, except any that an order of spins or orbitals brings, so the crystal may be unstable against one.", "The hull is built from a list of measured and predicted phases of these elements, in the same method. Most of those were relaxed by a learned potential and then loosely by DFT, which in a few left the potential's cell as it was.", "Our list of phases has no other structure of this formula, so none was compared.", "The gap in r²SCAN+rVV10 is typically 20 to 30% too narrow, by our tests."], "structure": {"cell": {"a": 14.121, "b": 6.905, "c": 9.563, "beta": 129.8}, "sites": [["Cs", "4i", 0.0654, 0, 0.3009], ["Rb", "4i", 0.3207, 0, 0.2191], ["Si", "4i", 0.4019, 0, 0.8447], ["O", "4g", 0, 0.3278, 0], ["Se", "4i", 0.2215, 0, 0.7848], ["S", "4i", 0.39, 0, 0.6177]], "relaxed_in": "r²SCAN+rVV10", "before_relaxation": {"source": "a calculated one from the Open Quantum Materials Database", "space_group": "C2/m", "cell": {"a": 14.189, "b": 6.985, "c": 9.649, "beta": 128.5}, "sites": [["Cs", "4i", 0.073, 0, 0.3185], ["Rb", "4i", 0.3209, 0, 0.217], ["Si", "4i", 0.4039, 0, 0.8482], ["O", "4g", 0, 0.3275, 0], ["Se", "4i", 0.2242, 0, 0.7908], ["S", "4i", 0.3938, 0, 0.6236]]}}, "values": {"formation_energy_eV_per_atom": -1.721, "energy_above_hull_meV_per_atom": 61, "cohesive_energy_eV_per_atom": 4.23, "band_gap_eV": 3.51, "gap_is_direct": false, "least_direct_gap_eV": 3.58, "density_g_per_cm3": 3.46, "volume_Å3_per_atom": 29.85, "magnetic_order": "none", "dimensions_of_bonding": 3, "is_polar": false, "nearest_neighbours_Å": {"Si–O": 1.7, "Si–S": 2.07, "Si–Se": 2.22, "Rb–S": 3.27, "Cs–O": 3.29}, "neighbours": {"Cs": "2 O at 3.29 Å, 3 S (2 at 3.51 and 1 at 3.52 Å) and 2 Se at 3.58 and 3.64 Å", "Rb": "2 S at 3.27 and 3.31 Å and 3 Se (1 at 3.43 and 2 at 3.50 Å) [RbS₂Se₃ square pyramid]", "Si": "2 O at 1.70 Å (88° apart), 1 S at 2.07 Å and 1 Se at 2.22 Å [SiO₂SSe tetrahedron, angles 88 to 115°]", "O": "2 Si at 1.70 Å (92° apart) and 2 Cs at 3.29 Å", "Se": "1 Si at 2.22 Å, 3 Rb (1 at 3.43 and 2 at 3.50 Å) and 2 Cs at 3.58 and 3.64 Å", "S": "1 Si at 2.07 Å, 2 Rb at 3.27 and 3.31 Å and 3 Cs (2 at 3.51 and 1 at 3.52 Å)"}, "shortest_distances_of_other_pairs_Å": {"Si–Si": 2.44, "Cs–Si": 3.86}, "lowest_mixture_of_other_formulas": [{"formula": "Cs2Si2O3S2", "space_group": "Cmc2_1", "share_of_atoms": 0.469, "formation_energy_eV_per_atom": -2.256, "structure_is_from": "our own calculations"}, {"formula": "Rb4SiSe4", "space_group": "P-43n", "share_of_atoms": 0.375, "formation_energy_eV_per_atom": -1.27, "structure_is_by_analogy": true}, {"formula": "Cs6Si2OS6", "space_group": "P2_1/c", "share_of_atoms": 0.156, "formation_energy_eV_per_atom": -1.594, "structure_is_by_analogy": true}], "energy_above_that_mixture_meV_per_atom": 61}, "notes_on_the_results": {"notes": ["Through its 2 O, 1 Se and 1 S, Si shares an edge with 1 Si. That count leaves out Cs and Rb.", "The formation energy is relative to bcc Cs, bcc Rb, diamond Si, O₂ molecules, trigonal Se and orthorhombic S₈.", "No moments survive from a start with parallel spins.", "The band gap is indirect, from the zone-boundary point k = (1, 0, −0.5) to Γ. The least direct gap lies at Γ. Here k is in the reciprocal axes of the conventional cell."], "on_the_method": {"known_error": "On compounds with a large volume per atom in our tests, it missed measured formation enthalpies by 0.06 eV per atom and volumes by 1.7% on average. Its competing phases and elements may have used any of our builds. Put on one zero, their energies agreed within 0.13 meV per atom in nine of ten, but about one magnetic run in fifty ended in another state."}}, "run_times": {"relaxation_and_ground_state": ["The learned potential PET-MAD, first guess at the structure, which DFT may not use (12 atoms): 11 s on 4 vCPUs (Intel Xeon).", "r²SCAN+rVV10 single point (12 atoms, 30 k-points, spin-polarised): 19 s on 4 vCPUs (Intel Xeon).", "r²SCAN+rVV10 single point (12 atoms, 120 k-points): 7 s on 16 vCPUs (Intel Xeon).", "r²SCAN+rVV10 relaxation (12 atoms, 30 k-points, 6 steps): 9 s on 16 vCPUs (Intel Xeon).", "r²SCAN+rVV10 single point with band energies (12 atoms, 36 k-points, bands at 62 k-points): 9 s on 16 vCPUs (Intel Xeon).", "r²SCAN+rVV10 single point with band energies (12 atoms, 36 k-points, bands at 10 k-points): 13 s on 4 vCPUs (Intel Xeon).", "Together these used 9.5 vCPU-minutes."]}}